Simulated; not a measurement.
{"formula": "Mg3MoN4", "space_group": "Pmn2_1", "property": "point defect", "of": {"defect": "interstitial Mo"}, "method": {"name": "HSE06 supercell at one k-point, with the atoms held where r²SCAN left them after a search in PBEsol, and corrected for its size", "program": "VASP 6.6.1, with our DFT code for the band gap and the permittivities, and pydefect 0.10.1 for the correction", "known_error": "This sort of defect wasn't checked systematically, but donors' levels deeper than 0.1 eV were 0.3 eV from measured ones on average, and anion vacancies' 0.5 eV."}, "notes": ["Charges from +6 to 0 were calculated, in a supercell of 64 atoms whose images lie 10.3 Å apart. There, at one mean-value k-point, away from Γ, VASP relaxed 21 defect structures with PBEsol, and then, with r²SCAN, the best at each charge that the defect held. A relaxation stops, often at its first step in the second functional, once it is predicted to gain under 4 meV more in the first or 8 meV in the second, and that gain is counted. One that runs out of steps may have up to 50 meV left. The size correction (after Kumagai and Oba) uses a static permittivity of 8.6 to 10.8 by axis.", "Each charge's spin was chosen at a k-point that splits degenerate levels, and in PBEsol unless another came close there, so a higher one may be the true one. Only its likeliest places were calculated, so a lower one may have been missed. Only the nearest neighbours are listed, so longer bonds may be left out.", "The remaining notes are on the crystal's structure and ground state.", "The gap in r²SCAN is typically 20 to 30% too narrow, by our tests."], "caution": "Some of these results are doubtful; see the notes after them.", "structure": {"cell": {"a": 6.726, "b": 5.816, "c": 5.229}, "sites": [["Mg", "2a", 0, 0.1612, 0], ["Mg", "4b", 0.2476, 0.3309, 0.4993], ["Mo", "2a", 0, 0.8293, 0.4906], ["N", "2a", 0, 0.1351, 0.5969], ["N", "2a", 0, 0.8266, 0.1381], ["N", "4b", 0.2305, 0.6774, 0.5976]], "relaxed_in": "r²SCAN", "starting_structure": "a calculated one from the Materials Project"}, "values": {"host_band_gap_eV": 4.25, "stable_charges": [5, 4, 3, 2, 1, 0], "further_charges_may_be_stable": true, "transition_levels": [{"charges": "+5/+4", "above_valence_band_eV": 0.03, "below_conduction_band_eV": 4.22}, {"charges": "+4/+3", "above_valence_band_eV": 0.69, "below_conduction_band_eV": 3.56}, {"charges": "+3/+2", "above_valence_band_eV": 1.28, "below_conduction_band_eV": 2.98}, {"charges": "+2/+1", "above_valence_band_eV": 2.63, "below_conduction_band_eV": 1.62}, {"charges": "+1/0", "above_valence_band_eV": 3.37, "below_conduction_band_eV": 0.88}]}, "ground_state": {"method": "r²SCAN", "program": "our DFT code", "energy_above_hull_meV_per_atom": 0, "magnetic_order": "none"}, "notes_on_the_results": {"notes": ["VASP then ran HSE06 on seven of the defect's structures and on the perfect cell, with the atoms held. Those are the states that were stable in r²SCAN or might become so, with any other spin that lay lowest in PBEsol but that neither of the two could hold, and the hybrid hasn't tested any other charge. The valence-band top is the perfect cell's highest level, moved by r²SCAN's step from its k-point to the true top, and the gap of 4.3 eV is HSE06's by our DFT code.", "As the Fermi level rises through the gap, the defect's charge goes from +5 to +4, then +3, then +2, then +1, then 0. (+5/+4) lies 0.03 eV above the valence-band top and 4.22 eV below the conduction-band bottom. (+4/+3) lies 0.69 eV above the valence-band top and 3.56 eV below the conduction-band bottom. (+3/+2) lies 1.28 eV above the valence-band top and 2.98 eV below the conduction-band bottom. (+2/+1) lies 2.63 eV above the valence-band top and 1.62 eV below the conduction-band bottom. (+1/0) lies 3.37 eV above the valence-band top and 0.88 eV below the conduction-band bottom. No negative state was found to be stable in the gap.", "Counting from the valence-band top, the study from r²SCAN's energies, in the same gap, has (+5/+4) at 0.06 eV; (+4/+3) at 0.78 eV; (+3/+2) at 1.37 eV; (+2/+1) at 2.57 eV; (+1/0) at 3.21 eV.", "At a charge of +4, it has 4 N at 1.97 to 2.20 Å. At a charge of +3, with one unpaired electron and 81% of the atoms' spin on one Mo, it has 6 N at 2.08 to 2.44 Å. At a charge of +5, with one unpaired electron and 75% of the atoms' spin on one Mo, it has 5 N at 1.83 to 2.21 Å, and one Mg atom has moved 0.8 Å away from it. At a charge of +2, with two unpaired electrons and 81% of the atoms' spin on one Mo, it has 6 N at 2.13 to 2.42 Å and 3 Mg at 2.54 Å. At a charge of +1, with one unpaired electron and 74% of the atoms' spin on one Mo, it has 6 N at 2.16 to 2.44 Å, 3 Mg at 2.52 Å and 1 Mo at 2.63 Å.", "At a charge of +5, HSE06 leaves a force of 1.4 eV/Å, net of any in the perfect cell, on an atom, so that state might gain up to some tenths of an eV by relaxing.", "Where Mo has a partly filled d or f shell, its levels are less sure, since its structures and spins come from semilocal functionals, and a hybrid too can misplace such a shell. No run was made at a negative charge, since the search stops where PBEsol shows no level of the defect's own for more electrons, so such a state isn't ruled out. That near the valence-band top, and at so high a charge, (+5/+4) may not lie in the gap at all, given the error of the correction for the cell's size. At a charge of +5 the correction for the cell's size is 6.2 eV. It takes the charge as a point, and hasn't been tested here at so high a charge, so what rests on that state is less sure than usual.", "HSE06 often makes so wide a gap too narrow, by a few tenths of an eV or, in the widest, by over 2 eV, so levels may lie further from one edge or both than is given, and one just inside the true gap may be missed.", "The remaining notes are on the crystal's structure and ground state.", "Learned potentials relaxed some other structures of this formula and put them higher, and DFT didn't calculate them, so one may still be lower."]}, "run_times": {"this_property": ["Our DFT code, r²SCAN single point (16 atoms, 48 k-points): 7 s on 4 vCPUs (AMD EPYC 9R45).", "Our DFT code, HSE06 single point with band energies (16 atoms, 36 k-points, bands at 6 k-points): 66 s on 16 vCPUs (AMD EPYC).", "Our DFT code, r²SCAN single point with band energies (16 atoms, 108 k-points, bands at 4 k-points): 15 s on 4 vCPUs (AMD EPYC).", "Our DFT code, r²SCAN DFPT Γ-point phonons, permittivity and Born charges with their ground state (16 atoms, 48 k-points, further k-points of its own for the field's response): 91 s on 4 vCPUs (Intel Xeon 6975P-C).", "pydefect, finite-size charge corrections, 31 runs: 2 to 3 s each on 4 vCPUs, summing to 66 s.", "Its runs, timed or not, include those on the perfect crystal, and the semilocal search for the defect's structures."]}}